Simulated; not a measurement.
{"formula": "NaZn2BO4", "space_group": "I-42m", "property": "orbital make-up of the electronic states", "method": {"name": "r²SCAN, with Löwdin's projections of the states", "program": "our DFT code", "known_error": "In our tests on 61 crystals, our DFT code and VASP agreed within 0.05 eV on a centre and 1 point on a share nine times in ten, but another choice of orbitals often changes a share by 10 to 60% of itself, and typically moves a centre by 0.1 eV, or by 0.3 for an early metal's d and 0.7 for a metal's p."}, "notes": ["Our DFT code projects the states on free atoms' orbitals, made orthogonal by Löwdin's method, and our own script averages over energy, so counts and shares are approximate.", "A shell's centre is the mean energy of the middle 80% of its filled states, over all its element's atoms, and its marks are the means around their 10% and 90% points. Its count includes its share of the bonds, so a formally empty shell has one too.", "What a shell has below the lowest energy that is counted, as in the 2s bands of N, O and F, is left out, so its count can be short.", "In our tests against measurement (in arXiv:1505.05245 and arXiv:2007.11150), r²SCAN put the d states of Zn and Cd 1.6 to 3.2 eV too high.", "Energies are from the valence-band top, and states are counted down to −12 eV, or −17 for Zn 3d. A shell may have gaps between its marks, so its centre is a mean and needn't be a level. Weight in a distant band can pull a mark far out, and the centre too.", "The shares of the highest filled and the lowest empty state are means over any states that are degenerate with them. Those within 0.3 eV can differ, since a flatter band nearby can outweigh that state.", "The remaining notes are on the crystal's structure and ground state.", "The gap in r²SCAN is typically 20 to 30% too narrow, by our tests."], "caution": "Some of these results are doubtful; see the notes after them.", "structure": {"cell": {"a": 4.78, "c": 6.981}, "sites": [["Na", "2a", 0, 0, 0], ["Zn", "4d", 0, 0.5, 0.25], ["B", "2b", 0, 0, 0.5], ["O", "8i", 0.1827, 0.1827, 0.3811]], "relaxed_in": "r²SCAN", "starting_structure": "a calculated one from the Alexandria database"}, "values": {"filled_shells": {"Zn 3d": {"electrons_per_atom": 9.9, "centre_eV": -4.65, "lower_mark_eV": -5.9, "upper_mark_eV": -2.6}, "B 2p": {"electrons_per_atom": 1.0, "centre_eV": -5.23, "lower_mark_eV": -6.5, "upper_mark_eV": -2.9}, "O 2p": {"electrons_per_atom": 5.2, "centre_eV": -3.04, "lower_mark_eV": -6.5, "upper_mark_eV": -0.5}}, "shares_within_0.3_eV_of_the_valence_band_top_percent": {"O 2p": 83, "Zn 3d": 15, "the rest": 2}, "shares_within_0.3_eV_of_the_conduction_band_bottom_percent": {"O 2p": 8, "Zn 3d": 1, "the rest": 91}, "shares_of_the_highest_filled_state_percent": {"O 2p": 84, "Zn 3d": 14, "the rest": 2}, "shares_of_the_lowest_empty_state_percent": {"O 2p": 4, "Zn 3d": 1, "the rest": 95}}, "ground_state": {"method": "r²SCAN", "program": "our DFT code", "energy_above_hull_meV_per_atom": 33, "magnetic_order": "none"}, "notes_on_the_results": {"notes": ["The rest of the states lies in shells that aren't named, such as most elements' outer s, or in no orbital, as between the atoms. At the conduction-band bottom it is so large that the named shells are a poor description. Most metals' empty p shells aren't projected on, so their neighbours' counts and shares take in part of that weight."]}, "run_times": {"this_property": ["Our DFT code, r²SCAN single point with density of states (8 atoms, 7×7×7 k-mesh, 16×16×16 k-mesh for the density of states): 14 s on 16 vCPUs (Intel Xeon)."]}}